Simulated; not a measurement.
{"formula": "Tb2NiAs2", "space_group": "P6_3/mmc", "property": "relaxed structure and formation energy", "method": {"name": "r²SCAN", "program": "our DFT code", "known_error": "On compounds of trivalent lanthanides with 4f in the core in our tests, it missed measured volumes by 1.5% and five formation enthalpies by 0.1 eV per atom on average. Its competing phases and elements may have used one too. Put on one zero, their energies agreed within 0.13 meV per atom in nine of ten, but about one magnetic run in fifty ended in another state."}, "notes": ["A learned potential took the relaxation's first steps, and DFT finished it. No distortion of lower symmetry was looked for, except any that an order of spins or orbitals brings, so the crystal may be unstable against one.", "The hull is built from a list of measured and predicted phases of these elements, in the same method. Most of those were relaxed by a learned potential and then loosely by DFT, which in a few left the potential's cell as it was.", "The states at the Fermi level are averaged over about 0.1 eV.", "A label such as As1 counts that element's sites, in the structure's order.", "Tb is calculated as trivalent, with its 4f electrons held in the core, so their moment and levels are left out. Its PAW file is pslibrary's, regenerated with an added f projector that was set by agreement with VASP.", "Holding 4f in the core leaves false steps in formation energy from one lanthanide to the next. The energy above the hull mostly cancels these steps. A frozen 4f shell overstates the lanthanides' contraction. In our r²SCAN tests against measured cells, insulators' volumes were typically 2% too large with Pr or Nd and 1 to 2% too small with Dy to Tm, against 0.5% too large with Y, La or Lu."], "structure": {"cell": {"a": 4.086, "c": 14.331}, "sites": [["Tb", "4f", "1/3", "2/3", 0.6175], ["Ni", "2b", 0, 0, 0.25], ["As", "2a", 0, 0, 0], ["As", "2c", "1/3", "2/3", 0.25]], "relaxed_in": "r²SCAN", "before_relaxation": {"source": "a calculated one from the Materials Project", "space_group": "P6_3/mmc", "cell": {"a": 4.089, "c": 14.331}, "sites": [["Tb", "4f", "1/3", "2/3", 0.6176], ["Ni", "2b", 0, 0, 0.25], ["As", "2a", 0, 0, 0], ["As", "2c", "1/3", "2/3", 0.25]]}}, "values": {"formation_energy_eV_per_atom": -1.432, "energy_above_hull_meV_per_atom": 28, "band_gap_eV": 0.0, "states_at_fermi_level_per_eV_per_atom": 0.23, "unenhanced_sommerfeld_coefficient_mJ_per_K2_per_mol_of_atoms": 0.55, "density_g_per_cm3": 8.44, "volume_Å3_per_atom": 20.72, "magnetic_order_without_4f_moments": "none", "dimensions_of_bonding": 3, "is_polar": false, "nearest_neighbours_Å": {"Ni–As": 2.36, "Tb–As": 2.9}, "neighbours": {"Tb": "6 As (3 at 2.90 and 3 at 3.03 Å) and 3 Ni at 3.03 Å [TbAs₆ octahedron, angles 85 to 93°]", "Ni": "3 As at 2.36 Å and 6 Tb at 3.03 Å [NiAs₃ trigonal plane]", "As1": "6 Tb at 2.90 Å", "As2": "3 Ni at 2.36 Å and 6 Tb at 3.03 Å"}, "shortest_distances_of_other_pairs_Å": {"Tb–Tb": 3.8}, "lowest_mixture_of_other_formulas": [{"formula": "TbAs", "space_group": "Fm-3m", "share_of_atoms": 0.8, "formation_energy_eV_per_atom": -1.825, "structure_is_from": "the Materials Project"}, {"formula": "Ni", "share_of_atoms": 0.2}], "energy_above_that_mixture_meV_per_atom": 28}, "notes_on_the_results": {"notes": ["The formation energy is relative to hcp Tb (taken without spin, though weak 5d moments would lower it by about 20 meV per atom), ferromagnetic fcc Ni and black As (not its usual form).", "No other structure of this formula was found to lie lower.", "The relaxed crystal is itself among the listed phases, one from the Materials Project, and the Materials Project or the COD lists a sample in its space group.", "No lower state came from starting with parallel spins.", "Its electrons could fill whole bands, but these overlap the next by at least 1.02 eV."]}, "run_times": {"relaxation_and_ground_state": ["Our DFT code, r²SCAN single point, 5 runs (10 atoms): from 10 s (243 k-points, light settings) to 24 s (576 k-points) on 4 vCPUs (AMD EPYC), summing to 76 s.", "Our DFT code, r²SCAN relaxation (10 atoms, 243 k-points, 5 steps): 7 s on 16 vCPUs (AMD EPYC).", "Our DFT code, r²SCAN single point with band energies (10 atoms, 300 k-points, bands at 108 k-points): 9 s on 16 vCPUs (AMD EPYC).", "Together these used 9.3 vCPU-minutes."]}}